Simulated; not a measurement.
{"formula": "Te4O9", "space_group": "R-3", "property": "core-level shift in X-ray photoemission", "of": {"line": "O 1s", "reference": "IrO₂, in space group 136"}, "method": {"name": "r²SCAN without spin–orbit coupling, with a core electron taken out of one atom in a supercell of 52 atoms, and the valence electrons relaxed (ΔSCF). Our own script subtracts the reference crystal's result", "program": "VASP 6.6.1, with our DFT code and pydefect 0.10.1 for a charged supercell's images", "known_error": "In our tests on 16 lines of oxides with a gap, 11 shifts were 0.4 to 1.5 eV above the measured ones, by 1.1 on average, and the others, which were Ti's and those of the narrow-gap Bi₂O₂Se, were up to 0.8 below them."}, "notes": ["The hole leaves the supercell charged. The screening part includes a correction of +0.49 eV for its periodic images, with the electrons' permittivity of 3.7 to 5.1 that our DFT code gives in r²SCAN.", "Counted from the valence band's top, as the known error's measurements of such crystals are too, a shift tells as much of that top as of the atom's charge. Counted from the Fermi level, as most spectra are, the line would lie higher by up to that top's real distance from the conduction band. The top is r²SCAN's, whose error differs between kinds of state, so a small shift between two crystals with unlike tops may be the functional's.", "The sites of O are numbered as the structure lists them, and a value without a site is the mean over its atoms.", "A positive shift is a higher binding energy than the reference's. The initial-state part is from the level's depth in the ground state, and the screening part is positive where the hole is screened less well than in the reference. Satellites, vibrations and surfaces are left out.", "The level's depth is from the crystal's own cell, and the screening part from two runs of the supercell with the same settings, with the hole and without. There the hole's atom is a species of its own, and the others may have softer PAW files.", "The reference was calculated at its measured structure.", "The remaining notes are on the crystal's structure and ground state.", "The gap in r²SCAN+rVV10 is typically 20 to 30% too narrow, by our tests."], "structure": {"cell": {"a": 9.327, "c": 14.464}, "sites": [["Te", "6c", 0, 0, 0.1817], ["Te", "18f", 0.0214, 0.2847, 0.5808], ["O", "18f", 0.0187, 0.1735, 0.2593], ["O", "18f", 0.0303, 0.7713, 0.5461], ["O", "18f", 0.0328, 0.1795, 0.9004]], "relaxed_in": "r²SCAN+rVV10", "starting_structure": "a measured one from the Crystallography Open Database"}, "values": {"binding_energy_from_the_valence_band_top_eV": 528.58, "binding_energy_shift_eV": -1.42, "initial_state_part_eV": -2.84, "screening_part_eV": 1.42, "binding_energy_from_the_valence_band_top_by_site_eV": {"O1": 528.35, "O2": 528.44, "O3": 528.94}, "binding_energy_shift_by_site_eV": {"O1": -1.65, "O2": -1.56, "O3": -1.06}, "initial_state_part_by_site_eV": {"O1": -3.08, "O2": -2.85, "O3": -2.6}, "screening_part_by_site_eV": {"O1": 1.43, "O2": 1.28, "O3": 1.53}, "counted_from": "the valence band's top", "reference_counted_from": "the Fermi level"}, "ground_state": {"method": "r²SCAN+rVV10", "program": "our DFT code", "energy_above_hull_meV_per_atom": 0, "magnetic_order": "none"}, "run_times": {"this_property": ["Our DFT code, r²SCAN DFPT permittivity and Born charges with their ground state (26 atoms, 50 k-points, 50-point k-mesh for the density and further k-points of its own for the field's response): 38 s on 4 vCPUs (AMD EPYC 9R45).", "pydefect, image-charge correction: 2 s on 4 vCPUs (AMD EPYC).", "Its runs, timed or not, include those on its reference."]}}